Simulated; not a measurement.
{"material": "amorphous SiO₂/largely crystalline HfO₂ with an oxide layer of 75% Ge and 25% Ta", "family": "dipole layers between amorphous silica and largely crystalline hafnia", "design": {"dopant": "Ta", "codopant": "Ge", "share": 75}, "added_cations_1e14_per_cm2": {"Ge": 5.44, "Ta": 1.81}, "method": "Learned potentials made this structure. NEP89 quenched the two films, and PET-MAD relaxed them, and then, with every mass set to 25 u, melted the middle of the stack at 5000 K, held it at 3200 K for 4.5 ps, cooled it to 1400 K in 9 ps and then to 100 K, and relaxed it. r²SCAN at 500 eV (PAW, Γ point, dipole correction) then relaxed it for up to 12 steps, towards 0.12 eV/Å. Atoms tagged 0 stayed where the potentials put them, and those tagged 2 moved as one body. The undoped stacks' and crystalline oxides' values were calculated beforehand in the DFT code, with the same PAW files. A threshold shift is the vacuum step of a blank, which is the same stack with a layer of HfO₂, less this stack's.", "check_against_measurements": "This method missed its check: for six elements, differences between mean shifts were 0.32 V off, where 0.25 was allowed and predicting no change gives 0.44. That supports a large change's direction, and not its size. The other quantities are unchecked. No measured shift was compared for Ge.", "limits": "There is no silicon channel, gate metal or fixed charge, and the layer was put at the interface by hand. The potentials have no explicit long-range electrostatics. PET-MAD's energies favour large dipoles more than r²SCAN's do, so it probably exaggerates differences between layers. The slab's free faces can set its gap. The melt's height is fixed by an assumed volume for each oxide, which the added thickness mostly repeats.", "note": "This is one small glass. Its step scatters from glass to glass by 0.6 to 1.2 V, depending on the layer, so only the mean of many is a prediction. A state's shares are as the DFT code divides it among the atoms, and another division would give other shares.", "zero_of_the_shifts": "The blank only adds HfO₂ to HfO₂, which should shift nothing, yet its vacuum step lies 0.26 ± 0.05 V from that of the stack with no layer, for an unknown cause. So the zero of these shifts is unsure by about that much, and those from the blank were mostly more negative than the measured ones. This layer's mean shift is negative from the blank and positive from the stack with no layer, so the calculation doesn't show which way it moves a threshold.", "threshold_shift_of_all_cells_V": {"mean": -0.209, "standard_error": 0.072, "cells": 126, "mean_from_the_stack_with_no_layer": 0.06}, "r2SCAN": {"vacuum_step_hafnia_less_silica_eV": -1.824, "slab_gap_eV": 3.845, "highest_filled_state_shares": {"Si": 0.0, "O": 0.95, "Hf": 0.05, "Ge": 0.0, "Ta": 0.0}, "lowest_empty_state_shares": {"Si": 0.02, "O": 0.36, "Hf": 0.06, "Ge": 0.03, "Ta": 0.52}, "threshold_shift_V": -0.577, "largest_force_left_eV_per_angstrom": 0.139, "dopants": {"Ge": {"effective_coordination_number": 4.11, "oxygen_bond_angstrom": 1.763, "share_of_its_oxygens_on_Si": 0.33, "share_of_its_oxygens_on_Hf": 0.48}, "Ta": {"effective_coordination_number": 5.36, "oxygen_bond_angstrom": 1.963, "share_of_its_oxygens_on_Si": 0.36, "share_of_its_oxygens_on_Hf": 0.55}}, "Si_O_Si_bridges": 40, "oxygens_on_one_Si": 16, "O_O_bonds": 0}, "structure_from_the_learned_potentials": {"cell_angstrom": [10.5, 10.5, 29.0], "elements": "Si O O O O O Si Si Si O O Si O O O O Si O Si O O Si Si O O O Si O O Si O O Si Si O Si O Si O O Si Si Si O O O O O Si O O O O O O O O O Si O O O Si O Si O Si O O O Si O Hf Hf Hf O O O O O O O O O O O O Hf Hf Hf O O Hf Hf Hf O Hf Hf O Hf Hf O O O O O Hf O O O Hf Hf O Hf O O O Hf O Hf O O O O O O O O Hf O O O O O O Hf Hf Hf O Hf O O O O O O Ge O O O O Ge Ge Ta Ge O O O Ta O O Ge O O O O O O Ge", "tags": "1110001011101001010110000001010001111000110010010101001010110110100101012222112221122111111211222121212111221111211122122111122222122121222111221111111111111111111111111", "positions_angstrom": [[8.127, 5.264, 11.062], [9.086, 5.379, 9.766], [1.252, 8.629, 10.757], [1.648, 9.165, 5.517], [3.771, 7.743, 5.139], [7.476, 1.032, 5.78], [2.036, 1.056, 13.327], [8.667, 5.42, 8.193], [6.693, 7.569, 12.415], [1.655, 0.611, 11.818], [3.888, 4.996, 16.628], [5.131, 8.196, 5.926], [10.051, 9.634, 12.45], [7.151, 5.95, 8.073], [3.136, 3.356, 7.082], [6.151, 8.796, 11.479], [9.757, 3.975, 6.171], [4.895, 4.308, 13.885], [4.71, 3.02, 7.054], [9.139, 3.141, 14.708], [1.862, 4.282, 9.348], [0.182, 9.459, 6.133], [2.316, 7.725, 5.835], [6.136, 0.165, 7.802], [9.752, 8.157, 5.796], [8.655, 4.036, 7.359], [6.038, 0.501, 6.242], [7.056, 1.271, 17.341], [9.465, 2.635, 5.366], [2.097, 4.593, 10.957], [4.958, 1.707, 6.116], [1.26, 6.576, 5.416], [10.224, 6.617, 5.981], [2.6, 7.768, 11.014], [7.884, 0.172, 13.345], [7.146, 2.516, 11.213], [2.18, 10.226, 14.204], [5.891, 5.716, 7.084], [1.317, 1.88, 8.384], [0.708, 3.971, 6.888], [5.696, 1.142, 9.117], [3.238, 5.634, 17.952], [0.189, 0.71, 8.543], [9.818, 6.382, 7.552], [7.139, 4.038, 10.726], [0.458, 9.828, 7.709], [9.933, 0.17, 5.417], [8.656, 2.314, 11.925], [9.016, 1.282, 6.133], [0.9, 3.866, 11.864], [6.062, 6.858, 5.91], [10.365, 0.29, 10.054], [9.345, 1.273, 7.754], [4.539, 5.926, 7.976], [3.605, 7.618, 9.773], [2.402, 7.455, 7.445], [7.21, 6.53, 11.294], [9.585, 5.311, 5.242], [0.584, 10.01, 11.28], [3.537, 3.934, 11.34], [4.741, 8.423, 7.497], [4.809, 0.25, 10.246], [8.861, 9.388, 13.508], [5.104, 2.772, 8.599], [4.856, 9.749, 11.607], [5.697, 9.625, 5.42], [1.774, 3.389, 7.953], [8.996, 4.907, 12.418], [5.662, 4.224, 6.484], [6.116, 6.926, 16.228], [3.788, 7.325, 8.252], [5.856, 2.347, 12.168], [4.331, 4.608, 23.421], [7.831, 9.86, 23.439], [6.08, 1.943, 22.324], [7.831, 0.828, 22.047], [1.982, 9.232, 17.935], [1.736, 6.148, 17.526], [6.082, 8.566, 23.808], [4.332, 3.355, 21.836], [7.834, 8.609, 21.854], [7.818, 6.225, 18.532], [9.441, 1.478, 16.565], [6.078, 5.755, 23.854], [6.077, 0.509, 23.86], [7.903, 10.264, 19.342], [3.294, 2.05, 13.39], [4.306, 8.27, 19.711], [2.361, 0.85, 18.52], [4.581, 5.972, 14.875], [6.121, 7.551, 20.303], [4.331, 0.827, 22.039], [0.934, 3.692, 19.771], [9.176, 1.145, 18.648], [4.33, 9.862, 23.436], [0.83, 0.829, 22.04], [0.83, 4.609, 23.427], [8.093, 4.217, 19.758], [4.333, 8.607, 21.853], [5.627, 0.556, 18.514], [7.829, 4.607, 23.425], [0.861, 2.58, 18.106], [2.58, 0.512, 23.857], [5.908, 1.765, 20.148], [2.876, 4.576, 19.2], [3.907, 10.213, 19.449], [2.582, 7.198, 22.334], [9.577, 3.316, 23.8], [9.556, 2.366, 20.203], [2.635, 6.059, 14.421], [4.518, 3.278, 19.739], [0.739, 8.623, 19.506], [9.584, 8.568, 23.81], [7.833, 8.247, 19.499], [9.961, 4.949, 19.812], [1.922, 0.967, 16.496], [7.831, 6.083, 22.041], [9.58, 1.946, 22.328], [2.494, 2.152, 20.205], [9.582, 7.199, 22.335], [2.582, 5.756, 23.854], [0.425, 0.133, 19.316], [8.921, 6.592, 15.937], [9.602, 7.65, 20.23], [2.426, 7.651, 20.209], [2.582, 3.316, 23.792], [0.826, 3.356, 21.842], [9.582, 0.511, 23.861], [2.581, 1.945, 22.323], [7.83, 3.356, 21.839], [6.522, 9.482, 15.327], [9.58, 5.756, 23.854], [0.832, 6.08, 22.04], [4.346, 10.193, 16.738], [0.831, 8.606, 21.853], [2.555, 9.448, 15.976], [0.831, 9.862, 23.435], [6.081, 7.198, 22.333], [6.079, 3.314, 23.794], [0.605, 2.447, 16.005], [6.003, 8.912, 18.16], [6.078, 4.418, 19.641], [4.332, 6.081, 22.036], [2.581, 8.568, 23.807], [5.603, 6.989, 13.425], [0.75, 1.974, 13.908], [1.554, 5.966, 15.759], [4.181, 1.996, 18.186], [9.636, 8.576, 17.877], [7.041, 1.51, 9.96], [3.95, 7.964, 15.681], [7.505, 6.03, 16.828], [5.422, 8.679, 16.44], [9.871, 3.305, 12.927], [4.394, 3.208, 12.688], [9.438, 9.342, 15.036], [8.378, 3.17, 18.102], [0.943, 7.718, 15.658], [7.767, 2.631, 16.151], [2.151, 6.214, 11.315], [3.532, 8.804, 11.887], [6.349, 0.292, 14.173], [4.2, 6.811, 18.419], [7.107, 4.422, 16.211], [0.777, 4.407, 15.657], [5.029, 0.005, 13.063], [8.055, 8.035, 13.188], [6.521, 1.888, 14.911], [9.779, 8.095, 16.204]]}, "structure_after_r2SCAN": {"cell_angstrom": [10.5, 10.5, 29.0], "elements": "Si O O O O O Si Si Si O O Si O O O O Si O Si O O Si Si O O O Si O O Si O O Si Si O Si O Si O O Si Si Si O O O O O Si O O O O O O O O O Si O O O Si O Si O Si O O O Si O Hf Hf Hf O O O O O O O O O O O O Hf Hf Hf O O Hf Hf Hf O Hf Hf O Hf Hf O O O O O Hf O O O Hf Hf O Hf O O O Hf O Hf O O O O O O O O Hf O O O O O O Hf Hf Hf O Hf O O O O O O Ge O O O O Ge Ge Ta Ge O O O Ta O O Ge O O O O O O Ge", "tags": "1110001011101001010110000001010001111000110010010101001010110110100101012222112221122111111211222121212111221111211122122111122222122121222111221111111111111111111111111", "positions_angstrom": [[8.076, 5.428, 11.004], [9.094, 5.372, 9.753], [1.223, 8.739, 10.737], [1.648, 9.165, 5.517], [3.771, 7.743, 5.139], [7.476, 1.032, 5.78], [1.953, 1.274, 13.178], [8.667, 5.42, 8.193], [6.687, 7.749, 12.247], [1.667, 0.779, 11.662], [3.912, 5.203, 16.444], [5.131, 8.196, 5.926], [10.058, 9.842, 12.436], [7.151, 5.95, 8.073], [3.136, 3.356, 7.082], [6.11, 8.989, 11.37], [9.757, 3.975, 6.171], [4.892, 4.475, 13.755], [4.71, 3.02, 7.054], [8.932, 3.264, 14.617], [1.856, 4.348, 9.284], [0.182, 9.459, 6.133], [2.316, 7.725, 5.835], [6.136, 0.165, 7.802], [9.752, 8.157, 5.796], [8.655, 4.036, 7.359], [6.038, 0.501, 6.242], [6.822, 1.575, 17.211], [9.465, 2.635, 5.366], [2.1, 4.713, 10.863], [4.958, 1.707, 6.116], [1.26, 6.576, 5.416], [10.224, 6.617, 5.981], [2.569, 7.867, 10.962], [7.769, 0.39, 13.147], [7.154, 2.676, 11.187], [2.074, 10.421, 14.019], [5.891, 5.716, 7.084], [1.317, 1.88, 8.384], [0.708, 3.971, 6.888], [5.72, 1.199, 9.095], [2.96, 5.851, 17.552], [0.189, 0.71, 8.543], [9.818, 6.382, 7.552], [7.038, 4.219, 10.749], [0.458, 9.828, 7.709], [9.933, 0.17, 5.417], [8.667, 2.626, 11.903], [9.016, 1.282, 6.133], [0.879, 4.043, 11.754], [6.062, 6.858, 5.91], [10.286, 0.334, 10.031], [9.345, 1.273, 7.754], [4.539, 5.926, 7.976], [3.608, 7.691, 9.756], [2.402, 7.455, 7.445], [7.232, 6.761, 11.092], [9.585, 5.311, 5.242], [0.58, 10.137, 11.243], [3.541, 4.07, 11.242], [4.741, 8.423, 7.497], [4.749, 0.365, 10.168], [8.77, 9.632, 13.369], [5.104, 2.772, 8.599], [4.775, 9.872, 11.51], [5.697, 9.625, 5.42], [1.774, 3.389, 7.953], [8.95, 5.213, 12.383], [5.662, 4.224, 6.484], [5.955, 7.223, 16.019], [3.788, 7.325, 8.252], [5.832, 2.451, 12.108], [3.965, 4.98, 23.132], [7.465, 10.233, 23.151], [5.715, 2.316, 22.036], [7.465, 1.201, 21.758], [1.696, 9.512, 17.704], [1.442, 5.938, 16.915], [5.716, 8.939, 23.52], [3.966, 3.728, 21.548], [7.468, 8.982, 21.565], [7.532, 6.5, 18.295], [9.185, 1.675, 16.413], [5.713, 6.128, 23.565], [5.712, 0.882, 23.572], [7.628, 10.498, 19.122], [3.198, 2.279, 13.318], [3.898, 8.572, 19.386], [2.028, 1.173, 18.254], [4.525, 6.168, 14.669], [5.705, 7.836, 20.005], [3.965, 1.2, 21.75], [0.644, 4.07, 19.467], [8.779, 1.445, 18.428], [3.964, 10.235, 23.148], [0.464, 1.202, 21.751], [0.465, 4.982, 23.138], [7.796, 4.556, 19.484], [3.967, 8.98, 21.564], [5.269, 0.869, 18.218], [7.463, 4.98, 23.136], [0.646, 3.024, 17.755], [2.215, 0.885, 23.568], [5.558, 2.085, 19.861], [2.599, 4.942, 18.916], [3.57, 10.534, 19.177], [2.216, 7.57, 22.045], [9.211, 3.688, 23.511], [9.208, 2.726, 19.921], [2.609, 6.212, 14.088], [4.208, 3.612, 19.434], [0.367, 8.976, 19.256], [9.218, 8.941, 23.521], [7.45, 8.522, 19.272], [9.663, 5.298, 19.518], [1.596, 1.187, 16.251], [7.465, 6.456, 21.752], [9.214, 2.319, 22.04], [2.148, 2.507, 19.914], [9.216, 7.572, 22.046], [2.217, 6.129, 23.566], [0.085, 0.494, 19.007], [8.772, 6.76, 15.712], [9.24, 7.984, 19.98], [2.042, 7.966, 19.942], [2.216, 3.689, 23.503], [0.46, 3.728, 21.554], [9.216, 0.884, 23.572], [2.215, 2.318, 22.034], [7.464, 3.729, 21.551], [6.397, 9.745, 15.156], [9.215, 6.129, 23.566], [0.466, 6.453, 21.752], [4.107, 10.464, 16.467], [0.465, 8.979, 21.564], [2.36, 9.635, 15.764], [0.465, 10.235, 23.147], [5.716, 7.571, 22.044], [5.714, 3.687, 23.505], [0.3, 2.651, 15.775], [5.706, 9.21, 17.915], [5.769, 4.738, 19.348], [3.966, 6.454, 21.747], [2.215, 8.941, 23.518], [5.612, 7.115, 13.234], [0.618, 2.116, 13.732], [1.287, 6.098, 15.162], [3.841, 2.301, 17.888], [9.472, 8.734, 17.623], [7.05, 1.627, 9.956], [3.797, 8.219, 15.357], [7.316, 6.281, 16.58], [5.22, 8.947, 16.175], [9.897, 3.669, 12.901], [4.379, 3.347, 12.594], [9.274, 9.606, 14.921], [8.107, 3.533, 17.813], [0.761, 7.864, 15.306], [7.519, 2.912, 15.931], [2.101, 6.32, 11.222], [3.494, 8.895, 11.836], [6.228, 0.519, 13.97], [3.615, 7.253, 17.969], [6.868, 4.72, 15.903], [0.436, 4.61, 14.716], [4.88, 0.173, 12.936], [8.022, 8.25, 13.041], [6.29, 2.092, 14.747], [9.631, 8.266, 15.962]]}, "run_times": ["melt and quench of 2 cells with the learned potential PET-MAD, 64 runs (169 atoms): 2,138 to 6,758 s each on 4 vCPUs (AMD EPYC, Intel Xeon).", "r²SCAN relaxation, 127 runs (169 atoms): 109 to 902 s each on 16 vCPUs (AMD EPYC, Intel Xeon).", "HSE06 single point, 4 runs (169 atoms): 449 to 876 s each on 16 vCPUs (AMD EPYC, Intel Xeon)."]}